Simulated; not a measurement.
{"material": "amorphous Al₀.₇Ta₀.₃O₁.₈ on monolayer MoTe₂", "family": "amorphous insulators on monolayer channels", "design": {"channel": "MoTe2", "host": "Al", "guest": "Ta", "share": 0.3, "nitrogen": 0}, "what": "one cell of amorphous Al₀.₇Ta₀.₃O₁.₈", "formula": "Al28Ta12O72", "method": "Quenched from the melt with the learned potential PET-MAD, which also gave the vibrations, and relaxed with its cell in r²SCAN (our DFT code). The gap with vibrations is from one snapshot, so its difference from the gap at rest is noisy. A gap is at Γ. It passes over one filled level for every 20 anions, and up to as many empty ones that are spread over fewer than ten atoms. The number of empty levels that are passed over is 4 in r²SCAN, 4 in HSE06, and in dielectric-dependent PBE0 4 at rest and 3 in the snapshot. So those four gaps may not all end on the same level. With 3 empty levels passed over in each, and the same filled ones, the gaps would be 4.23, 5.42, 6.97 and 6.59 eV. Our DFT code is version 0.2.0, and VASP is version 6.6.1, in our patched build r10. PET-MAD gives forces in two ways, as the gradient of its energy and by a quicker direct prediction, which needn't agree with it. This cell was quenched with the gradient, and the glasses in the method's own check against measurements with the direct forces. The optical permittivity is from r²SCAN in VASP.", "check_against_measurements": {"summary": "This method failed its check, against 20 barriers for holes by photoemission on MoS₂ and WS₂ of one or more layers. A change of insulator was 1.31 eV off (root mean square), where 0.5 was allowed and predicting no change gives 1.28. The values were 1.0 eV off, and the worst, one each of TiO₂ and ZnO, 2.5 eV. Three changes of channel on silica were 0.95 eV off, against 0.57. Six conduction edges by internal photoemission were from 0.4 eV too low to 1.4 eV too high. These figures are from before hydrogen was tethered to the anions in the melt. The channel's gap, which the barrier for electrons subtracts, is unchecked, as are the density, the permittivity and the bonds.", "properties": {}}, "caveats": ["By our own rule, a cell is partly crystallised if its cations' strongest Bragg peak is over half a perfect crystal's. Glassy ones have 0.15 to 0.4 of it, and some lie between.", "The hybrid's gaps of these glasses can miss those of real films by about 2 eV either way. Silica's is 9.9 eV against a measured 8.9 (Afanas'ev and Stesmans, 2000)."], "quench_ps": 13.8, "partly_crystallised": false, "density_g_cm3": 4.447, "optical_permittivity_zz": 3.053, "gap_ev": {"r2scan": 4.281, "hse06": 5.475, "dielectric_dependent_pbe0": 7.021, "dielectric_dependent_pbe0_with_vibrations": 6.593}, "cations": {"Al": {"anions_around": 4.357, "median_bond_angstrom": 1.791}, "Ta": {"anions_around": 5.667, "median_bond_angstrom": 1.971}}, "largest_force_left_ev_angstrom": 0.018, "structure_from_learned_potential": {"lattice_angstrom": [[11.52, 0.0, 0.0], [0.0, 11.52, 0.0], [0.0, 0.0, 11.52]], "sites_fractional": [["O", 0.7378, 0.6888, 0.7713], ["O", 0.7468, 0.3727, 0.7791], ["O", 0.5014, 0.1466, 0.4502], ["Al", 0.8014, 0.6608, 0.2812], ["Al", 0.3214, 0.834, 0.0346], ["O", 0.5416, 0.5124, 0.8296], ["O", 0.1406, 0.5687, 0.239], ["Al", 0.2513, 0.2957, 0.9705], ["Al", 0.2879, 0.9019, 0.5926], ["O", 0.9348, 0.0368, 0.614], ["Al", 0.1327, 0.3098, 0.7294], ["O", 0.3755, 0.4973, 0.2353], ["O", 0.1925, 0.9077, 0.9933], ["Al", 0.5061, 0.273, 0.3657], ["Al", 0.9589, 0.3724, 0.5624], ["Al", 0.6749, 0.9375, 0.2579], ["Ta", 0.042, 0.8247, 0.9621], ["O", 0.3253, 0.6182, 0.8587], ["Al", 0.4968, 0.6347, 0.6098], ["O", 0.6264, 0.5374, 0.6067], ["O", 0.3615, 0.1031, 0.2494], ["O", 0.9779, 0.3544, 0.7147], ["Ta", 0.8088, 0.4435, 0.0679], ["Al", 0.0949, 0.7239, 0.2429], ["O", 0.3262, 0.9041, 0.4327], ["O", 0.7961, 0.9219, 0.7564], ["O", 0.342, 0.3031, 0.3683], ["Al", 0.6708, 0.8258, 0.7205], ["O", 0.5089, 0.419, 0.4356], ["O", 0.5862, 0.8949, 0.1442], ["O", 0.5147, 0.5303, 0.0604], ["O", 0.8732, 0.1702, 0.2233], ["O", 0.6732, 0.3005, 0.3617], ["O", 0.4993, 0.2817, 0.2039], ["O", 0.4292, 0.8714, 0.9358], ["Ta", 0.5574, 0.014, 0.5217], ["Al", 0.3565, 0.6485, 0.2039], ["O", 0.8049, 0.3848, 0.5495], ["O", 0.1739, 0.3596, 0.8624], ["O", 0.3363, 0.9015, 0.1719], ["O", 0.1977, 0.1083, 0.3982], ["Al", 0.2451, 0.4939, 0.5967], ["O", 0.2121, 0.1516, 0.9638], ["O", 0.7412, 0.6012, 0.1482], ["O", 0.7664, 0.5502, 0.9319], ["O", 0.8857, 0.1442, 0.8263], ["Ta", 0.5831, 0.9454, 0.9893], ["Al", 0.5959, 0.6541, 0.1086], ["O", 0.2466, 0.7507, 0.5731], ["O", 0.7057, 0.7731, 0.3169], ["Ta", 0.0284, 0.4822, 0.3063], ["O", 0.0063, 0.2458, 0.4989], ["O", 0.5057, 0.6926, 0.2319], ["O", 0.5665, 0.9218, 0.3784], ["O", 0.9986, 0.9891, 0.0669], ["Al", 0.7897, 0.9927, 0.6216], ["Al", 0.8786, 0.2992, 0.8205], ["O", 0.0599, 0.7373, 0.094], ["Al", 0.7293, 0.2225, 0.2353], ["O", 0.6366, 0.0982, 0.2369], ["O", 0.1068, 0.7338, 0.845], ["Ta", 0.6854, 0.5193, 0.7738], ["O", 0.5274, 0.7501, 0.7029], ["O", 0.2653, 0.7236, 0.3046], ["O", 0.0045, 0.9625, 0.8524], ["O", 0.2749, 0.5424, 0.4514], ["O", 0.736, 0.002, 0.9807], ["O", 0.1609, 0.9791, 0.586], ["O", 0.9535, 0.6606, 0.2975], ["O", 0.5882, 0.9246, 0.8128], ["Al", 0.3681, 0.4522, 0.379], ["Al", 0.5587, 0.7643, 0.3576], ["Al", 0.4485, 0.8681, 0.7776], ["Ta", 0.683, 0.4375, 0.465], ["O", 0.7442, 0.5505, 0.3773], ["O", 0.3007, 0.8473, 0.7458], ["Al", 0.1439, 0.0477, 0.0391], ["Ta", 0.2277, 0.2271, 0.2712], ["O", 0.1426, 0.0919, 0.1915], ["Al", 0.4251, 0.3975, 0.1246], ["O", 0.6848, 0.0967, 0.581], ["Al", 0.424, 0.5293, 0.9305], ["O", 0.8255, 0.9386, 0.2332], ["O", 0.982, 0.0316, 0.3919], ["O", 0.4707, 0.6938, 0.4651], ["Al", 0.004, 0.0729, 0.7501], ["Ta", 0.0709, 0.0978, 0.5153], ["O", 0.107, 0.8807, 0.2747], ["Al", 0.4934, 0.1259, 0.1711], ["O", 0.6333, 0.7466, 0.9899], ["O", 0.1085, 0.1617, 0.6951], ["O", 0.8935, 0.36, 0.9612], ["O", 0.1422, 0.5733, 0.6752], ["O", 0.9128, 0.4488, 0.1922], ["O", 0.6841, 0.8823, 0.5751], ["O", 0.7142, 0.3294, 0.1229], ["Ta", 0.2333, 0.6852, 0.7465], ["O", 0.21, 0.3529, 0.608], ["O", 0.2743, 0.3026, 0.132], ["O", 0.005, 0.4833, 0.4661], ["Al", 0.8498, 0.9883, 0.8845], ["Al", 0.7641, 0.707, 0.9256], ["Al", 0.3082, 0.6984, 0.4479], ["O", 0.5065, 0.0845, 0.0272], ["O", 0.8758, 0.8036, 0.9487], ["O", 0.4398, 0.9633, 0.6276], ["Ta", 0.9542, 0.0299, 0.2301], ["O", 0.1052, 0.3338, 0.2967], ["O", 0.3695, 0.5688, 0.6496], ["O", 0.3264, 0.6876, 0.0657], ["O", 0.3807, 0.388, 0.9748], ["Ta", 0.2557, 0.9587, 0.2974]]}, "structure_after_r2scan": {"lattice_angstrom": [[11.615, 0.132, 0.106], [0.132, 11.105, 0.006], [0.106, 0.006, 11.81]], "sites_fractional": [["O", 0.7253, 0.6951, 0.7841], ["O", 0.7421, 0.3752, 0.7841], ["O", 0.5053, 0.1517, 0.4504], ["Al", 0.7929, 0.6546, 0.2827], ["Al", 0.3195, 0.8188, 0.0202], ["O", 0.5326, 0.5231, 0.8493], ["O", 0.141, 0.5857, 0.2524], ["Al", 0.2531, 0.2937, 0.9691], ["Al", 0.2911, 0.9113, 0.595], ["O", 0.9318, 0.0316, 0.609], ["Al", 0.1326, 0.3104, 0.7259], ["O", 0.3743, 0.4929, 0.2382], ["O", 0.1898, 0.892, 0.9833], ["Al", 0.5153, 0.2739, 0.359], ["Al", 0.9563, 0.3753, 0.5607], ["Al", 0.6797, 0.9381, 0.2558], ["Ta", 0.0348, 0.8249, 0.9547], ["O", 0.3247, 0.6382, 0.8616], ["Al", 0.4922, 0.6356, 0.614], ["O", 0.6193, 0.5342, 0.6189], ["O", 0.3709, 0.0825, 0.2561], ["O", 0.9769, 0.3617, 0.7099], ["Ta", 0.8208, 0.4403, 0.0674], ["Al", 0.0613, 0.7225, 0.2274], ["O", 0.3273, 0.8976, 0.4362], ["O", 0.7881, 0.9254, 0.7515], ["O", 0.3472, 0.2976, 0.3677], ["Al", 0.6632, 0.8319, 0.7221], ["O", 0.5082, 0.4211, 0.4348], ["O", 0.5684, 0.9318, 0.1528], ["O", 0.5203, 0.5194, 0.0704], ["O", 0.8849, 0.1737, 0.2276], ["O", 0.679, 0.3069, 0.3606], ["O", 0.5033, 0.2719, 0.2051], ["O", 0.4293, 0.8694, 0.9332], ["Ta", 0.5584, 0.016, 0.5222], ["Al", 0.3697, 0.648, 0.2056], ["O", 0.8032, 0.3833, 0.5497], ["O", 0.1759, 0.3509, 0.8579], ["O", 0.3251, 0.8936, 0.1511], ["O", 0.1935, 0.094, 0.392], ["Al", 0.248, 0.4984, 0.595], ["O", 0.222, 0.1429, 0.9662], ["O", 0.7432, 0.5916, 0.1545], ["O", 0.7609, 0.5518, 0.94], ["O", 0.8783, 0.1458, 0.8159], ["Ta", 0.5756, 0.9532, 0.9867], ["Al", 0.6016, 0.6423, 0.1141], ["O", 0.2628, 0.7531, 0.5803], ["O", 0.7036, 0.7793, 0.3059], ["Ta", 0.034, 0.4788, 0.3054], ["O", 0.0057, 0.2451, 0.4951], ["O", 0.5148, 0.6911, 0.234], ["O", 0.5686, 0.9241, 0.3818], ["O", 0.0077, 0.9882, 0.0663], ["Al", 0.787, 0.9939, 0.6181], ["Al", 0.8778, 0.3053, 0.8147], ["O", 0.0391, 0.7262, 0.0824], ["Al", 0.7403, 0.2263, 0.2396], ["O", 0.6505, 0.1017, 0.2476], ["O", 0.0998, 0.7313, 0.84], ["Ta", 0.672, 0.5243, 0.7847], ["O", 0.5219, 0.7548, 0.7045], ["O", 0.2954, 0.7399, 0.3039], ["O", 0.997, 0.9621, 0.8476], ["O", 0.2814, 0.5529, 0.4544], ["O", 0.7266, 0.0057, 0.9728], ["O", 0.1551, 0.9721, 0.5827], ["O", 0.9395, 0.6589, 0.294], ["O", 0.58, 0.9363, 0.8122], ["Al", 0.3673, 0.452, 0.3804], ["Al", 0.5613, 0.7636, 0.3595], ["Al", 0.4425, 0.8772, 0.7781], ["Ta", 0.6783, 0.4385, 0.4737], ["O", 0.7324, 0.5603, 0.3894], ["O", 0.2952, 0.8629, 0.7485], ["Al", 0.1551, 0.0382, 0.0429], ["Ta", 0.2429, 0.2145, 0.272], ["O", 0.1543, 0.0778, 0.1919], ["Al", 0.4259, 0.3888, 0.1264], ["O", 0.6847, 0.1027, 0.5752], ["Al", 0.413, 0.5498, 0.9533], ["O", 0.8307, 0.9362, 0.2208], ["O", 0.9781, 0.0203, 0.3884], ["O", 0.4795, 0.6939, 0.4698], ["Al", 0.9979, 0.071, 0.7418], ["Ta", 0.0658, 0.0892, 0.5069], ["O", 0.1043, 0.8678, 0.2688], ["Al", 0.5067, 0.1014, 0.1765], ["O", 0.6337, 0.7563, 0.0108], ["O", 0.1031, 0.1596, 0.69], ["O", 0.8999, 0.3584, 0.954], ["O", 0.1437, 0.5805, 0.6727], ["O", 0.9286, 0.4431, 0.1858], ["O", 0.6817, 0.8802, 0.5771], ["O", 0.7261, 0.3259, 0.1225], ["Ta", 0.2345, 0.6916, 0.7443], ["O", 0.2089, 0.3539, 0.6055], ["O", 0.2808, 0.2879, 0.1324], ["O", 0.9976, 0.4847, 0.4587], ["Al", 0.8411, 0.9878, 0.8766], ["Al", 0.7577, 0.7127, 0.932], ["Al", 0.3202, 0.7166, 0.4486], ["O", 0.5029, 0.0984, 0.0256], ["O", 0.8669, 0.8136, 0.943], ["O", 0.4371, 0.9719, 0.6267], ["Ta", 0.9606, 0.0245, 0.2281], ["O", 0.1203, 0.3329, 0.2984], ["O", 0.369, 0.5644, 0.6578], ["O", 0.3459, 0.6683, 0.0623], ["O", 0.3675, 0.4011, 0.9849], ["Ta", 0.2597, 0.9347, 0.2904]]}, "run_times": ["r²SCAN and HSE06 on the channel in our DFT code, 2 runs (3 to 12 atoms): 17 to 235 s each on 16 vCPUs (AMD EPYC, Intel Xeon).", "melt and quench of the film with PET-MAD, 16 runs (163 atoms): 2,739 to 3,248 s each on 4 vCPUs (AMD EPYC).", "relaxation of the sheet on the film with PET-MAD and D3, 16 runs (199 atoms): 315 to 907 s each on 4 vCPUs (AMD EPYC, Intel Xeon).", "r²SCAN+rVV10 relaxation of the stack in our DFT code, 16 runs (199 atoms): 102 to 354 s each on 16 vCPUs (AMD EPYC, Intel Xeon).", "melt, quench and vibrations of the glass with PET-MAD, on its energy's gradient, 6 runs (112 atoms): 3,404 to 3,529 s each on 4 vCPUs (AMD EPYC).", "r²SCAN relaxation of the glass in our DFT code, 6 runs (112 atoms): 133 to 341 s each on 16 vCPUs (AMD EPYC, Intel Xeon).", "levels of the glass in our DFT code, once with HSE06 and twice with dielectric-dependent PBE0, 6 runs (112 atoms): 190 to 817 s each on 16 vCPUs (AMD EPYC, Intel Xeon)."]}